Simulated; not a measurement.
{"formula": "C22H14Br2O2", "space_group": "P-1", "property": "relaxed structure and formation energy", "method": {"name": "r²SCAN+rVV10", "program": "dft", "known_error": "On molecular and organic crystals with hydrogen in our tests, none with a Hubbard U, it put 14 formation energies 0.1 eV per atom below their measured enthalpies, and made volumes 5% too small, on average. Its competing phases and elements may have used any of our builds. Put on one zero, their energies agreed within 0.13 meV per atom in nine of ten, but about one magnetic run in fifty ended in another state."}, "notes": ["The hull is built from a list of measured and predicted phases of these elements, in the same method. Most of those were relaxed by a learned potential and then loosely by DFT, which in a few left the potential's cell as it was.", "The formation energy leaves out zero-point energy, which matters with so much hydrogen.", "The cohesive energy is relative to free atoms, and not to free molecules.", "An organic compound can lie far above the hull and still keep, since its bonds change only over high barriers.", "The groups are judged by their atoms' distances, and leave out bonds to metals.", "A label such as C1 counts that element's sites, in the structure's order.", "The formation energy is relative to graphite, H₂ molecules, O₂ molecules and solid Br₂.", "Our list of phases has no other structure of this formula, so none was compared."], "caution": "Some of these results are doubtful; see the notes after them.", "structure": {"cell": {"a": 8.155, "b": 8.597, "c": 12.851, "alpha": 104.93, "beta": 91.69, "gamma": 107.44}, "sites": [["C", "2i", 0.0242, 0.2386, 0.4334], ["C", "2i", 0.0434, 0.3257, 0.5464], ["C", "2i", 0.076, 0.7517, 0.3899], ["C", "2i", 0.1174, 0.9126, 0.6099], ["C", "2i", 0.1455, 0.3062, 0.3676], ["C", "2i", 0.1789, 0.4808, 0.5866], ["C", "2i", 0.1772, 0.875, 0.017], ["C", "2i", 0.201, 0.9053, 0.4321], ["C", "2i", 0.2128, 0.7665, 0.9263], ["C", "2i", 0.2252, 0.9878, 0.544], ["C", "2i", 0.2496, 0.1983, 0.8782], ["C", "2i", 0.28, 0.4539, 0.4107], ["C", "2i", 0.2954, 0.5433, 0.5206], ["C", "2i", 0.2924, 0.1067, 0.7726], ["C", "2i", 0.2922, 0.9391, 0.1108], ["C", "2i", 0.362, 0.7208, 0.9292], ["C", "2i", 0.355, 0.2358, 0.7064], ["C", "2i", 0.3704, 0.1501, 0.5896], ["C", "2i", 0.3583, 0.2521, 0.969], ["C", "2i", 0.4348, 0.0282, 0.785], ["C", "2i", 0.4422, 0.894, 0.1152], ["C", "2i", 0.4789, 0.7836, 0.0233], ["H", "2i", 0.06, 0.9091, 0.014], ["H", "2i", 0.1309, 0.2393, 0.2823], ["H", "2i", 0.1243, 0.7185, 0.8523], ["H", "2i", 0.1293, 0.227, 0.8749], ["H", "2i", 0.1904, 0.5515, 0.671], ["H", "2i", 0.2857, 0.9651, 0.3802], ["H", "2i", 0.26, 0.3028, 0.7096], ["H", "2i", 0.2686, 0.0252, 0.1823], ["H", "2i", 0.3735, 0.5024, 0.3592], ["H", "2i", 0.3694, 0.237, 0.5406], ["H", "2i", 0.3974, 0.6628, 0.5542], ["H", "2i", 0.3902, 0.6388, 0.8575], ["H", "2i", 0.4778, 0.3288, 0.7476], ["H", "2i", 0.4944, 0.1255, 0.5828], ["O", "2i", 0.1347, 0.9772, 0.72], ["O", "2i", 0.4474, 0.91, 0.713], ["Br", "2i", 0.0692, 0.6402, 0.2402], ["Br", "2i", 0.2909, 0.3772, 0.0963]], "relaxed_in": "r²SCAN+rVV10", "before_relaxation": {"source": "a measured one from the Crystallography Open Database", "space_group": "P-1", "cell": {"a": 8.346, "b": 8.911, "c": 12.901, "alpha": 106.15, "beta": 91.1, "gamma": 107.23}, "sites": [["C", "2i", 0.02, 0.2344, 0.4332], ["C", "2i", 0.0457, 0.3243, 0.5452], ["C", "2i", 0.07, 0.7448, 0.3875], ["C", "2i", 0.1188, 0.9119, 0.607], ["C", "2i", 0.1357, 0.2986, 0.3658], ["C", "2i", 0.1789, 0.4725, 0.5838], ["C", "2i", 0.1854, 0.8862, 0.0312], ["C", "2i", 0.1919, 0.8914, 0.4278], ["C", "2i", 0.2124, 0.7768, 0.9413], ["C", "2i", 0.2203, 0.9784, 0.5397], ["C", "2i", 0.2605, 0.1965, 0.876], ["C", "2i", 0.2673, 0.4398, 0.4054], ["C", "2i", 0.2862, 0.5278, 0.5148], ["C", "2i", 0.2949, 0.1016, 0.7679], ["C", "2i", 0.3017, 0.954, 0.1225], ["C", "2i", 0.3563, 0.7289, 0.9406], ["C", "2i", 0.3568, 0.2221, 0.6998], ["C", "2i", 0.3663, 0.1341, 0.5818], ["C", "2i", 0.3679, 0.2461, 0.9631], ["C", "2i", 0.4284, 0.0207, 0.7787], ["C", "2i", 0.4466, 0.9054, 0.1252], ["C", "2i", 0.4739, 0.7921, 0.032], ["H", "2i", 0.104, 0.921, 0.028], ["H", "2i", 0.118, 0.247, 0.295], ["H", "2i", 0.123, 0.722, 0.872], ["H", "2i", 0.159, 0.231, 0.879], ["H", "2i", 0.183, 0.528, 0.651], ["H", "2i", 0.253, 0.927, 0.388], ["H", "2i", 0.279, 0.289, 0.701], ["H", "2i", 0.294, 0.044, 0.186], ["H", "2i", 0.343, 0.485, 0.364], ["H", "2i", 0.36, 0.209, 0.547], ["H", "2i", 0.368, 0.622, 0.543], ["H", "2i", 0.385, 0.65, 0.879], ["H", "2i", 0.469, 0.296, 0.739], ["H", "2i", 0.471, 0.114, 0.582], ["O", "2i", 0.1374, 0.9801, 0.7183], ["O", "2i", 0.4317, 0.8993, 0.709], ["Br", "2i", 0.0555, 0.6321, 0.237], ["Br", "2i", 0.3096, 0.376, 0.0934]]}}, "values": {"formation_energy_eV_per_atom": -0.047, "energy_above_hull_meV_per_atom": 224, "cohesive_energy_eV_per_atom": 5.32, "band_gap_eV": 1.5, "gap_is_direct": false, "least_direct_gap_eV": 1.55, "density_g_per_cm3": 1.89, "volume_Å3_per_atom": 10.31, "magnetic_order": "none", "covalent_groups_of_non_metals_per_formula_unit": {"C22H14Br2O2": 1}, "dimensions_of_bonding": 0, "is_polar": false, "nearest_neighbours_Å": {"C–H": 1.08, "C–O": 1.22, "C–C": 1.33, "C–Br": 1.91}, "neighbours": {"C1, C2, C10, C21 and C22": "3 C at 1.38 to 1.50 Å", "C3 and C19": "2 C at 1.33 to 1.46 Å (122 to 124° apart) and 1 Br at 1.91 Å", "C4": "1 O at 1.37 Å and 2 C at 1.38 and 1.42 Å", "C5, C6, C7, C8, C9, C11, C12, C13, C15 and C16": "1 H at 1.08 to 1.09 Å and 2 C at 1.33 to 1.49 Å (C–C–C 120 to 122°)", "C14": "1 O at 1.43 Å and 3 C (1 at 1.49, 1 at 1.53 and 1 at 1.55 Å)", "C17 and C18": "2 H at 1.09 to 1.10 Å (106 to 107° apart) and 2 C at 1.50 to 1.55 Å (C–C–C 112°)", "C20": "1 O at 1.22 Å and 2 C at 1.48 and 1.53 Å", "H1, H2, H3, H4, H5, H6, H7, H8, H9, H10, H11, H12, H13 and H14": "1 C at 1.08 to 1.10 Å", "O1": "2 C at 1.37 and 1.43 Å (119° apart)", "O2": "1 C at 1.22 Å", "Br1 and Br2": "1 C at 1.91 Å"}, "lowest_mixture_of_other_formulas": [{"formula": "C", "share_of_atoms": 0.5}, {"formula": "CH4", "space_group": "I-43m", "share_of_atoms": 0.25, "formation_energy_eV_per_atom": -0.258, "structure_is_from": "the Materials Project"}, {"formula": "(H3O)Br", "space_group": "R3m", "share_of_atoms": 0.25, "formation_energy_eV_per_atom": -0.827, "structure_is_from": "the Materials Project"}], "energy_above_that_mixture_meV_per_atom": 224}, "measured": ["The calculation began from the structure of COD 7205015 (Ashram et al., Journal of the Chemical Society, Perkin Transactions 1, 2002, doi:10.1039/b200893a)."], "notes_on_the_results": {"notes": ["DFT reaches this structure both by itself and after a learned potential has taken the relaxation's first steps. No distortion of lower symmetry was looked for, except any that an order of spins or orbitals brings, so the crystal may be unstable against one.", "Its volume ends 6% smaller than in the measured structure from which it began. The calculation leaves out thermal and zero-point expansion.", "The strongest bonds, judged by their lengths, form separate C₂₂H₁₄O₂Br₂ groups, and the shortest contact between those is H–H at 2.17 Å. Between atoms other than H it is C–O at 3.32 Å.", "No moments survive from a start with parallel spins.", "The band gap is indirect, from a point near k = (−0.4, 0.2, 0.13) to the zone-boundary point k = (0, 0.5, 0). The least direct gap lies at the zone-boundary point k = (0, 0, 0.5). Here k is in the reciprocal axes of the conventional cell.", "In our tests on crystals of molecules, so narrow a gap in r²SCAN+rVV10 was typically 25 to 40% narrower than HSE06's, which may itself be too narrow."]}, "run_times": {"relaxation_and_ground_state": ["The learned potential PET-MAD, first guess at the structure, which DFT may not use (80 atoms): 84 s on 4 vCPUs (AMD EPYC).", "r²SCAN+rVV10 single point, 2 runs (80 atoms, spin-polarised): 38 s (12 k-points) and 44 s (18 k-points) on 16 vCPUs (Intel Xeon).", "r²SCAN+rVV10 relaxation, 4 runs (80 atoms): from 20 s (18 k-points, 2 steps) to 55 s (12 k-points, 13 steps) on 16 vCPUs (Intel Xeon), summing to 2.8 min.", "r²SCAN+rVV10 single point with band energies, 2 runs (80 atoms, 18 k-points): 45 s (bands at 95 k-points) and 73 s (bands at 84 k-points) on 16 vCPUs.", "Together these used 1.7 vCPU-hours."]}}